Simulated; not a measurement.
{"material": "amorphous Si₁₁Se₈₉", "family": "selector and phase-change alloys", "design": {"base": "Se", "second": "Si", "second_percent": 11, "third": null, "third_percent": 0, "fourth": null, "fourth_percent": 0}, "nominal_atomic_percent": {"Se": 89.0, "Si": 11.0}, "method": "One cell of this glass, which learned potentials quenched from the melt and DFT then relaxed. One cell's values scatter about the glass's. The melts were cooled under a load, which was chosen to bring six trial glasses near their measured densities. So fast a quench leaves more disorder than a real glass has, and the composition may really crystallise or unmix. VASP then calculated the cells in r²SCAN+rVV10 at one k-point, without spin. A cell counts as relaxed if no force is over 0.15 eV/Å. A learned potential proposes how the ions follow a strain or a field, and directions in which it slides are pinned. That can leave one cell's modulus a fifth too high. The moduli are Voigt's averages, an upper bound. Neighbours are counted within 0.4 Å of the sum of their covalent radii but not across four-membered rings, and their means are over the atoms. The mean bond length averages each kind of bond's median. The formation energy is from the elements' crystals and molecules, whose runs had their own cutoff and k-meshes, with no correction. The electrons' responses are plain r²SCAN's. The spectrum is of independent electrons on a finer mesh, with the empty bands raised by HSE06's shift. Tauc's line is fitted where α is 100,000 to 400,000 per cm. The index is at 1550 nm, from that spectrum alone. The index leaves out the defects' absorption, below the Tauc gap or under 0.25 eV in r²SCAN. A nearly gapless cell's index can be a fifth from the others'.", "check_against_measurements": {"summary": "Against measurements on chalcogenide films and glasses, this method's mean error, and its root-mean-square error in a change, were: density 3% low and 4% (32 cases, and 1 with no value); Young's modulus 14% low and 20% (32 cases); index 7% high and 11% (18 cases); dielectric constant κ 4% high and 24% (8 cases, and 2 with no value); Tauc gap 22% low and 29% (27 cases). Over amorphous materials of all sorts, they were 1% high and 2% for 50 bond lengths, and 1% high and 13% for 53 coordination numbers. Between like materials the Tauc gap did no better than predicting no change. There were too few cases to judge dielectric constant κ. No formation energy or thermal conductivity was compared.", "properties": {"density": {"bar": "met", "least_change_taken_as_resolved": "10%"}, "Young's modulus": {"bar": "missed, with an error in a change of 20%, against a bar of 13% and 44% for predicting no change", "least_change_taken_as_resolved": "22%"}, "refractive index": {"bar": "missed, with an error in a change of 11%, against a bar of 3.5% and 22% for predicting no change", "least_change_taken_as_resolved": "13%"}, "mean bond length": {"bar": "missed, with an error in a change of 2.7% among films, against a bar of 2% and 22% for predicting no change", "least_change_taken_as_resolved": "4%"}, "mean coordination number": {"bar": "missed, with an error in a change of 13% (15% among films), against a bar of 10% and 69% for predicting no change", "least_change_taken_as_resolved": "17%"}}, "failed": {"Tauc gap, between like materials": "an error in a change of 29%, against a bar of 9% and 24% for predicting no change"}}, "atoms_in_the_cell": {"Se": 89, "Si": 11}, "density_g_per_cm3": 3.986, "youngs_modulus_gpa": 13.305, "mean_coordination": 2.2, "mean_bond_length_angstrom": 2.334, "formation_energy_ev_per_atom": -0.067, "bulk_modulus_gpa": 11.202, "shear_modulus_gpa": 5.109, "failures": [], "structure_from_the_learned_potential": {"cubic_cell_side_angstrom": 14.593, "positions_angstrom": {"Se": [[8.535, 10.46, 12.319], [13.213, 7.216, 0.016], [10.11, 11.802, 11.0], [7.531, 1.827, 3.974], [6.653, 7.88, 1.891], [13.306, 5.738, 6.972], [5.108, 4.937, 1.554], [8.448, 13.481, 2.933], [11.231, 10.679, 1.863], [11.719, 4.592, 12.354], [2.906, 6.449, 9.55], [2.115, 11.369, 3.316], [1.554, 0.288, 4.513], [4.618, 10.789, 12.441], [3.641, 4.303, 10.155], [12.851, 13.867, 12.032], [2.042, 2.735, 1.964], [11.755, 4.029, 7.617], [9.383, 5.883, 6.308], [13.821, 1.247, 6.776], [9.049, 1.466, 7.958], [6.326, 5.803, 12.641], [0.274, 12.263, 7.397], [1.551, 8.343, 5.762], [5.88, 6.405, 7.44], [6.806, 3.733, 5.159], [6.288, 9.366, 9.653], [13.111, 2.476, 8.675], [13.498, 10.48, 4.529], [7.883, 12.305, 8.18], [8.194, 3.453, 14.472], [11.358, 1.145, 12.032], [2.498, 6.242, 5.777], [4.456, 0.744, 6.897], [4.954, 13.817, 3.399], [8.117, 8.612, 11.025], [2.571, 14.241, 0.931], [0.545, 2.75, 11.742], [12.969, 12.745, 8.615], [8.068, 5.502, 4.332], [2.208, 5.536, 13.912], [7.813, 9.826, 2.41], [5.448, 1.473, 2.904], [4.838, 12.215, 7.862], [6.888, 2.45, 10.822], [0.431, 10.207, 8.664], [3.395, 11.893, 5.914], [11.878, 0.061, 6.264], [0.322, 10.418, 0.977], [9.537, 6.985, 14.169], [13.749, 13.57, 2.267], [3.275, 10.797, 14.351], [3.56, 13.044, 9.645], [9.825, 12.778, 14.015], [8.41, 14.082, 6.769], [6.453, 14.525, 14.589], [14.247, 14.012, 10.233], [12.033, 4.028, 1.746], [3.242, 2.791, 6.663], [6.614, 11.248, 0.908], [1.166, 8.449, 12.039], [10.702, 14.289, 2.799], [9.666, 4.795, 11.175], [2.333, 9.239, 7.847], [11.098, 0.875, 14.351], [9.851, 11.098, 8.835], [4.484, 2.602, 13.641], [6.906, 8.539, 7.599], [0.654, 14.318, 14.026], [10.897, 1.318, 4.446], [4.479, 8.546, 2.503], [11.983, 8.236, 11.456], [0.938, 4.655, 2.958], [7.968, 0.453, 11.321], [1.768, 0.744, 12.256], [12.921, 2.188, 0.557], [3.318, 8.547, 0.475], [11.699, 7.278, 3.616], [0.752, 6.709, 10.417], [7.148, 2.689, 8.426], [0.321, 4.092, 13.596], [12.134, 7.705, 7.461], [4.764, 6.581, 5.372], [6.304, 13.787, 12.349], [2.912, 11.119, 10.799], [9.852, 9.662, 5.386], [13.57, 10.844, 13.606], [13.495, 3.751, 3.569], [2.255, 2.985, 8.766]], "Si": [[11.54, 9.567, 3.811], [3.317, 3.94, 0.507], [13.662, 8.695, 12.92], [13.377, 11.313, 2.415], [3.559, 14.066, 5.209], [8.493, 5.26, 13.084], [10.736, 7.566, 5.649], [6.054, 4.157, 14.217], [1.418, 13.391, 2.756], [11.556, 6.731, 13.14], [8.049, 13.014, 0.691]]}}, "structure_relaxed_by_dft": {"cubic_cell_side_angstrom": 14.512, "positions_angstrom": {"Se": [[8.484, 10.601, 12.169], [13.195, 7.135, 14.51], [9.935, 11.932, 10.724], [7.596, 1.701, 3.822], [6.648, 7.815, 1.986], [13.286, 5.523, 7.127], [5.029, 4.952, 1.577], [8.43, 13.26, 2.931], [11.223, 10.545, 1.977], [11.637, 4.582, 12.189], [2.821, 6.44, 9.273], [2.236, 11.402, 3.411], [1.57, 0.422, 4.549], [4.652, 11.142, 12.56], [3.604, 4.355, 10.097], [12.758, 13.662, 12.028], [1.958, 2.829, 2.083], [11.661, 3.837, 7.654], [9.399, 5.672, 6.315], [13.658, 0.969, 6.832], [8.912, 1.308, 7.831], [6.257, 5.839, 12.595], [0.472, 12.174, 7.386], [1.673, 8.037, 5.095], [5.883, 6.508, 7.452], [6.832, 3.65, 4.948], [5.931, 9.156, 9.948], [12.886, 2.171, 8.735], [13.461, 10.419, 4.682], [7.551, 12.239, 8.061], [8.124, 3.492, 14.455], [11.341, 1.097, 11.848], [2.75, 5.983, 5.373], [4.709, 1.033, 6.603], [4.928, 13.719, 3.312], [8.03, 8.652, 10.961], [2.54, 14.274, 0.975], [0.468, 2.707, 11.676], [12.962, 12.239, 8.565], [8.29, 5.306, 4.216], [2.118, 5.554, 13.833], [7.828, 9.769, 2.427], [5.53, 1.394, 2.702], [4.62, 12.135, 8.066], [6.404, 2.289, 10.471], [0.77, 9.926, 8.283], [3.361, 11.98, 5.957], [11.761, 14.291, 6.21], [0.368, 10.263, 1.143], [9.517, 6.992, 14.109], [13.68, 13.489, 2.36], [3.306, 10.942, 14.495], [3.656, 13.406, 9.788], [9.825, 12.581, 13.972], [8.012, 13.992, 6.576], [6.505, 14.473, 14.461], [14.138, 13.601, 10.193], [11.839, 3.997, 1.719], [3.222, 2.879, 6.669], [6.624, 11.083, 0.843], [1.175, 8.555, 11.855], [10.599, 14.274, 2.696], [9.522, 4.773, 11.104], [2.518, 9.038, 7.111], [10.958, 0.905, 14.163], [9.596, 11.065, 8.633], [4.399, 2.613, 13.612], [6.303, 8.854, 7.688], [0.62, 14.237, 13.972], [10.777, 1.2, 4.503], [4.442, 8.482, 2.529], [11.929, 8.285, 11.405], [0.73, 4.684, 3.077], [7.982, 0.728, 11.206], [1.73, 0.753, 12.186], [12.755, 2.126, 0.569], [3.381, 8.632, 0.454], [11.825, 7.141, 3.746], [0.723, 6.861, 10.179], [7.282, 2.875, 8.292], [0.258, 4.092, 13.515], [12.121, 7.494, 7.605], [5.057, 6.467, 5.279], [6.404, 13.796, 12.203], [2.784, 11.751, 11.161], [9.824, 9.449, 5.449], [13.632, 10.781, 13.675], [13.223, 3.656, 3.576], [2.298, 2.871, 8.82]], "Si": [[11.552, 9.423, 3.923], [3.216, 3.979, 0.548], [13.646, 8.658, 12.861], [13.343, 11.225, 2.554], [3.61, 14.135, 5.161], [8.421, 5.283, 13.041], [10.776, 7.376, 5.75], [5.98, 4.178, 14.16], [1.431, 13.402, 2.823], [11.513, 6.712, 13.036], [8.027, 12.887, 0.683]]}}, "run_times": ["melt and quench on a learned NEP in LAMMPS, and an anneal on PET-MAD-S 1.6, 6 runs (100 atoms): 1,051 to 1,224 s each on 4 vCPUs (AMD EPYC).", "r²SCAN+rVV10 relaxation in VASP, 6 runs (100 atoms): 1,318 to 1,938 s each on 16 vCPUs (AMD EPYC).", "r²SCAN response to a field in VASP, 4 runs (100 atoms): 1,537 to 2,838 s each on 16 vCPUs (AMD EPYC).", "r²SCAN+rVV10 force constants in VASP, 4 runs (100 atoms): 404 to 847 s each on 16 vCPUs (AMD EPYC, Intel Xeon).", "r²SCAN+rVV10 elastic constants in VASP, 6 runs (100 atoms): 848 to 1,356 s each on 16 vCPUs (AMD EPYC, Intel Xeon).", "HSE06 levels in VASP, 4 runs (100 atoms): 176 to 279 s each on 16 vCPUs (AMD EPYC).", "r²SCAN optical spectrum in VASP, 4 runs (100 atoms): 420 to 645 s each on 16 vCPUs (AMD EPYC, Intel Xeon)."]}